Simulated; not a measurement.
{"formula": "LaPdZn2Si", "space_group": "Imm2", "property": "electric field gradients and quadrupole couplings", "method": {"name": "r²SCAN", "program": "our DFT code", "known_error": "In our tests on 74 crystals, 83 quadrupole couplings of various elements lay typically 10% from the measured ones, and within 25% four times in five, though small ones can be far off."}, "notes": ["The gradients are for atoms at rest. Vzz is the tensor's principal value of largest size. A coupling is the size of eQVzz/h, for the isotope's tabulated quadrupole moment Q (Stone, IAEA, INDC(NDS)-0833, 2021). A site's number counts its element's sites in the structure's order.", "The gradient at Pd is what is left of large parts that cancel. In our repeats of gradients over 0.3 × 10²¹ V/m² that passed our other checks, our DFT code's and VASP's sizes differed by over a quarter at 3 of 36 sites of Pd and 12 of 55 of Pt."], "caution": "Some of these results are doubtful; see the notes after them.", "structure": {"cell": {"a": 4.265, "b": 4.334, "c": 10.181}, "sites": [["La", "2a", 0, 0, 0], ["Pd", "2b", 0, 0.5, 0.263], ["Zn", "2a", 0, 0, 0.6193], ["Zn", "2b", 0, 0.5, 0.7514], ["Si", "2a", 0, 0, 0.3785]], "relaxed_in": "r²SCAN", "starting_structure": "a calculated one from the Alexandria database"}, "values": {"sites": {"La": {"Vzz_1e21_V_per_m2": -4.14, "asymmetry": 0.8, "Vzz_axis": "along a", "isotope": "139La", "quadrupole_coupling_size_MHz": 20.6, "highest_NQR_line_MHz": 4.12}, "Pd": {"Vzz_1e21_V_per_m2": -4.89, "asymmetry": 0.48, "isotope": "105Pd", "quadrupole_coupling_size_MHz": 78.0, "highest_NQR_line_MHz": 22.4}, "Zn1": {"Vzz_1e21_V_per_m2": -1.1, "asymmetry": 0.64, "isotope": "67Zn", "quadrupole_coupling_size_MHz": 3.24, "highest_NQR_line_MHz": 0.911}, "Zn2": {"Vzz_1e21_V_per_m2": 1.87, "asymmetry": 0.32, "isotope": "67Zn", "quadrupole_coupling_size_MHz": 5.52, "highest_NQR_line_MHz": 1.62}, "Si": {"Vzz_1e21_V_per_m2": 2.21, "asymmetry": 0.57}}}, "ground_state": {"method": "r²SCAN", "program": "our DFT code", "energy_above_hull_meV_per_atom": 38, "magnetic_order": "none"}, "notes_on_the_results": {"notes": ["At Pd, Zn1, Zn2 and Si, a coarser mesh of k-points may change the gradient by up to a quarter, or by 0.04 × 10²¹ V/m² where it is small.", "Where the asymmetry is near 1, Vzz's sign and axis say little."]}, "run_times": {"this_property": ["Our DFT code, r²SCAN single point with electric field gradients (5 atoms, 4,320 k-points): 24 s on 16 vCPUs (AMD EPYC).", "Our DFT code, r²SCAN single point with electric field gradients (5 atoms, 2,025 k-points): 48 s on 4 vCPUs (AMD EPYC).", "Together these used 9.6 vCPU-minutes."]}}